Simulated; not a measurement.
{"series": "(CH3)2NNH2*, on the clean faces of conductors", "what_changes": "the face", "about": "These values are gathered from the members' own records, and the series may have further members that aren't given here. A pair of members is compared in the methods that have both. The methods disagree on it if two put it in opposite orders, each by more than any stated margin, and it's otherwise too close to tell if one is within that margin. Signs are counted likewise. A percentage is null where the mean size is within the margin. Agreement between methods doesn't show that they're right.", "quantities": [{"quantity": "the energy of (CH3)2NNH2(g) → (CH3)2NNH2*, in eV", "methods_and_checks": ["Plane-wave PAW DFT. rev-vdW-DF2 made the structures and vibrations, from starts that learned potentials proposed, and r²SCAN+rVV10, optB88-vdW and RPBE are single points on those structures. optB88-vdW is close kin to rev-vdW-DF2, so their agreement shows little, and RPBE has no dispersion, so it binds large fragments too weakly. A star marks what is adsorbed. Each fragment is alone in its cell on a clean face, where a film that grows is crowded and rough. Energies are electronic, with no zero-point energy unless they say so. Against 9 binding energies of H, O and small molecules on Ru, Rh and Ir, derived from measurements, the mean absolute error was 0.33 eV (29% of the mean size) in rev-vdW-DF2, 0.49 (43%) in r²SCAN+rVV10, 0.33 (29%) in optB88-vdW and 0.29 (25%) in RPBE. In rev-vdW-DF2, all of them were too strong. RPBE's error is mostly that of NH₃ and two alkanes, which it binds too weakly or not at all. In rev-vdW-DF2, 7 differences between them of over 0.2 eV (0.61 on average) were 25% off, and 100% had the right sign. So rev-vdW-DF2 missed our pass mark (0.2 eV and 25%, with differences under 50% off and 85% right in sign). Trends between faces are barely tested. No measured case had a halogen, a precursor or a large ligand, or was on Mo or a compound."], "members": [{"member": "Co(0001)", "rev-vdW-DF2": -1.32, "r²SCAN+rVV10": -1.51, "optB88-vdW": -1.35, "RPBE": -0.09}, {"member": "Cu(111)", "rev-vdW-DF2": -0.9, "r²SCAN+rVV10": -1.18, "optB88-vdW": -0.96, "RPBE": 0.2}, {"member": "HfN(100)", "rev-vdW-DF2": -1.43, "r²SCAN+rVV10": -1.62, "optB88-vdW": -1.54, "RPBE": -0.29}, {"member": "Ir(111)", "rev-vdW-DF2": -1.85, "r²SCAN+rVV10": -2.19, "optB88-vdW": -1.83, "RPBE": -0.47}, {"member": "Mo(110)", "rev-vdW-DF2": -1.78, "r²SCAN+rVV10": -1.97, "optB88-vdW": -1.8, "RPBE": -0.61}, {"member": "Ni(111)", "rev-vdW-DF2": -1.42, "r²SCAN+rVV10": -1.64, "optB88-vdW": -1.47, "RPBE": -0.17}, {"member": "Pt(111)", "rev-vdW-DF2": -1.74, "r²SCAN+rVV10": -1.99, "optB88-vdW": -1.76, "RPBE": -0.61}, {"member": "Rh(111)", "rev-vdW-DF2": -1.7, "r²SCAN+rVV10": -1.99, "optB88-vdW": -1.72, "RPBE": -0.36}, {"member": "Ru(0001)", "rev-vdW-DF2": -1.81, "r²SCAN+rVV10": -2.06, "optB88-vdW": -1.81, "RPBE": -0.49}, {"member": "TiN(100)", "rev-vdW-DF2": -1.15, "r²SCAN+rVV10": -1.3, "optB88-vdW": -1.26, "RPBE": -0.02}, {"member": "W(110)", "rev-vdW-DF2": -1.88, "r²SCAN+rVV10": -2.13, "optB88-vdW": -1.88, "RPBE": -0.72}, {"member": "β-Mo₂N(001)", "rev-vdW-DF2": -1.85, "r²SCAN+rVV10": -2.02, "optB88-vdW": -1.9, "RPBE": -0.53}, {"member": "ε-TaN(10-11)", "rev-vdW-DF2": -2.06, "r²SCAN+rVV10": -2.3, "optB88-vdW": -2.14, "RPBE": -0.9}], "agreement": {"margin": 0.05, "all methods but RPBE": {"on_each_member's_sign": {"agree": 13, "disagree": 0}, "on_each_pair's_order": {"agree": 63, "disagree": 1, "too_close_to_tell": 14}}, "all methods": {"on_each_member's_sign": {"agree": 11, "disagree": 1, "too_close_to_tell": 1}, "on_each_pair's_order": {"agree": 62, "disagree": 8, "too_close_to_tell": 8}}, "r²SCAN+rVV10 against rev-vdW-DF2": {"on_each_member's_sign": {"agree": 13, "disagree": 0}, "on_each_pair's_order": {"agree": 65, "disagree": 0, "too_close_to_tell": 13}, "mean_difference": -0.232, "mean_absolute_difference_as_percent_of_the_mean_size": 14.4, "mean_absolute_difference_in_changes_between_members_as_percent_of_their_mean_size": 16.4}, "optB88-vdW against rev-vdW-DF2": {"on_each_member's_sign": {"agree": 13, "disagree": 0}, "on_each_pair's_order": {"agree": 67, "disagree": 0, "too_close_to_tell": 11}, "mean_difference": -0.0408, "mean_absolute_difference_as_percent_of_the_mean_size": 2.7, "mean_absolute_difference_in_changes_between_members_as_percent_of_their_mean_size": 12.5}, "RPBE against rev-vdW-DF2": {"on_each_member's_sign": {"agree": 11, "disagree": 1, "too_close_to_tell": 1}, "on_each_pair's_order": {"agree": 64, "disagree": 5, "too_close_to_tell": 9}, "mean_difference": 1.22, "mean_absolute_difference_as_percent_of_the_mean_size": 75.8, "mean_absolute_difference_in_changes_between_members_as_percent_of_their_mean_size": 28.8}}}]}